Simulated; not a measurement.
{"formula": "MnSc2TeO8", "space_group": "Cmmm", "property": "effective masses", "method": {"name": "r²SCAN+U without spin–orbit coupling or phonons, as the bare bands' conductivity masses, averaged over each edge's carriers at 300 K", "program": "The DFT code and BoltzTraP2 26.3.1", "known_error": "We have no test on magnets, whose masses depend strongly on the functional and the U."}, "notes": ["A carrier's mass is the harmonic mean over directions.", "The distance to the next band is the least at one k-point, among the states within 0.1 eV of the edge.", "The masses are averaged over magnetic domains.", "The moments are held in their order, which a real crystal may have lost at 300 K. Another order, even of nearly the same energy, can halve or double a heavy mass.", "These masses can depend strongly on the U, and with the same U two codes differed by a quarter in one of our tests. Real carriers in such a crystal may hop as small polarons, which are left out.", "The remaining notes are on the crystal's structure and ground state.", "In our tests on oxides, the gap in r²SCAN with a U missed measured ones by 0.5 eV on average, and was about as often too wide as too narrow.", "r²SCAN+U can choose the wrong magnetic order, or give one to a crystal that really has none."], "caution": "Some of these results are doubtful; see the notes after them.", "values": {"electron_mass_mₑ": 1.5, "electron_masses_by_direction_mₑ": {"along c": 0.58, "along b": 4.9, "along a": 7.9}, "electron_density_of_states_mass_mₑ": 2.6, "effective_density_of_conduction_states_at_300_K_per_cm3": 1.1e+20, "distance_to_the_next_conduction_band_of_its_spin_eV": 1.12, "hole_mass_mₑ": 2.0, "hole_masses_by_direction_mₑ": {"along b": 1.9, "along a": 2.0, "along c": 2.4}, "hole_density_of_states_mass_mₑ": 2.0, "effective_density_of_valence_states_at_300_K_per_cm3": 7.1e+19, "distance_to_the_next_valence_band_of_its_spin_eV": 0.24}, "structure": {"cell": {"a": 6.496, "b": 6.805, "c": 6.109}, "sites": [["Mn", "2a", 0, 0, 0], ["Sc", "4l", 0, 0.5, 0.2407], ["Te", "2d", 0, 0, 0.5], ["O", "4g", 0.2872, 0, 0], ["O", "4h", 0.2918, 0, 0.5], ["O", "8n", 0, 0.1818, 0.2528]], "relaxed_in": "r²SCAN+U (U = 1.7 eV on Mn)", "starting_structure": "a calculated one from the Alexandria database"}, "ground_state": {"method": "r²SCAN+U", "program": "dft", "energy_above_hull_meV_per_atom": 66, "magnetic_order": "antiferromagnetic"}, "notes_on_the_results": {"notes": ["The gap of these bands, 1.13 eV, is well under HSE06's, 2.28, but HSE06 can overstate the gaps of such compounds, so either may be the nearer.", "The magnetic cell is twice as large as the crystal's primitive cell. That folds the bands, so the next band can be the same one, brought from another wavevector."]}, "run_times": {"this_property": ["r²SCAN+U single point with band energies, 5 runs (24 atoms, 144 k-points, spin-polarised): from 42 s (bands at 66 k-points) to 58 s (bands at 256 k-points) on 16 vCPUs (AMD EPYC), summing to 4.5 min.", "BoltzTraP2, band interpolation and Boltzmann transport (24 atoms, 8 bands, 577 irreducible k-points): 9 s on 4 vCPUs (Intel Xeon).", "Together these used 72 vCPU-minutes."]}}